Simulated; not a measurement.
{"material": "amorphous SiO₂/largely crystalline HfO₂ with an oxide layer of 75% B and 25% Ba", "family": "dipole layers between amorphous silica and largely crystalline hafnia", "design": {"dopant": "B", "codopant": "Ba", "share": 25}, "added_cations_1e14_per_cm2": {"B": 5.44, "Ba": 1.81}, "method": "Learned potentials made this structure. NEP89 quenched the two films, and PET-MAD relaxed them, and then, with every mass set to 25 u, melted the middle of the stack at 5000 K, held it at 3200 K for 4.5 ps, cooled it to 1400 K in 9 ps and then to 100 K, and relaxed it. r²SCAN at 500 eV (PAW, Γ point, dipole correction) then relaxed it for up to 12 steps, towards 0.12 eV/Å. Atoms tagged 0 stayed where the potentials put them, and those tagged 2 moved as one body. The undoped stacks' and crystalline oxides' values were calculated beforehand in the DFT code, with the same PAW files. A threshold shift is the vacuum step of a blank, which is the same stack with a layer of HfO₂, less this stack's.", "check_against_measurements": "This method missed its check: for six elements, differences between mean shifts were 0.32 V off, where 0.25 was allowed and predicting no change gives 0.44. That supports a large change's direction, and not its size. The other quantities are unchecked. No measured shift was compared for B. No measured shift was compared for Ba.", "limits": "There is no silicon channel, gate metal or fixed charge, and the layer was put at the interface by hand. The potentials have no explicit long-range electrostatics. PET-MAD's energies favour large dipoles more than r²SCAN's do, so it probably exaggerates differences between layers. The slab's free faces can set its gap. The melt's height is fixed by an assumed volume for each oxide, which the added thickness mostly repeats.", "note": "This is one small glass. Its step scatters from glass to glass by 0.6 to 1.2 V, depending on the layer, so only the mean of many is a prediction. A state's shares are as the DFT code divides it among the atoms, and another division would give other shares.", "zero_of_the_shifts": "The blank only adds HfO₂ to HfO₂, which should shift nothing, yet its vacuum step lies 0.26 ± 0.05 V from that of the stack with no layer, for an unknown cause. So the zero of these shifts is unsure by about that much, and those from the blank were mostly more negative than the measured ones.", "threshold_shift_of_all_cells_V": {"mean": -0.662, "standard_error": 0.083, "cells": 128, "mean_from_the_stack_with_no_layer": -0.397}, "r2SCAN": {"vacuum_step_hafnia_less_silica_eV": -0.764, "slab_gap_eV": 3.99, "highest_filled_state_shares": {"O": 0.95, "Si": 0.0, "Hf": 0.05, "Ba": 0.0, "B": 0.0}, "lowest_empty_state_shares": {"O": 0.42, "Si": 0.0, "Hf": 0.58, "Ba": 0.0, "B": 0.0}, "threshold_shift_V": -1.077, "largest_force_left_eV_per_angstrom": 0.299, "dopants": {"B": {"effective_coordination_number": 2.98, "oxygen_bond_angstrom": 1.367, "share_of_its_oxygens_on_Si": 0.5, "share_of_its_oxygens_on_Hf": 0.21}, "Ba": {"effective_coordination_number": 5.79, "oxygen_bond_angstrom": 2.775, "share_of_its_oxygens_on_Si": 0.0, "share_of_its_oxygens_on_Hf": 1.0}}, "Si_O_Si_bridges": 44, "oxygens_on_one_Si": 8, "O_O_bonds": 0}, "structure_from_the_learned_potentials": {"cell_angstrom": [10.5, 10.5, 29.0], "elements": "O Si O Si O O Si Si O Si O Si O O O O Si O O O O Si Si O O O Si O O O O O Si O O O O Si O O O O Si O O Si Si Si O O O Si O O Si O O O O O O Si Si O O O O O Si Si Si Si O Hf O O Hf O O O Hf Hf O O O Hf O Hf O Hf O O Hf O O O O Hf O O O O O Hf Hf O O Hf Hf O O Hf Hf O Hf O O Hf O O O O O O O O Hf O Hf O Hf O O O O O O Hf O O O Hf Hf Hf O O Ba B O B B O B O O B O O O O Ba B O", "tags": "0011100001111100010101111001100101010111011010111111001101100000000000111122222221121211112122221211111121212222222221211112222111221212111121111111111111111111111", "positions_angstrom": [[10.264, 2.8, 5.441], [2.263, 7.018, 6.985], [3.82, 4.989, 12.675], [8.451, 1.407, 10.37], [4.66, 7.515, 10.319], [3.798, 2.827, 8.23], [10.419, 5.594, 7.481], [8.931, 3.667, 5.95], [3.517, 6.931, 5.982], [5.474, 8.301, 11.474], [4.615, 1.353, 10.224], [3.437, 2.361, 9.75], [7.534, 4.823, 12.324], [2.684, 9.059, 10.394], [2.628, 7.058, 8.566], [5.298, 7.05, 7.806], [6.586, 6.3, 8.398], [8.406, 0.985, 11.912], [7.691, 7.498, 8.463], [8.818, 6.288, 10.568], [1.378, 5.684, 6.802], [7.931, 1.181, 13.448], [3.214, 9.24, 13.43], [9.166, 2.813, 10.044], [9.237, 0.45, 9.331], [4.754, 1.205, 6.289], [3.985, 2.627, 6.626], [6.985, 1.476, 9.78], [0.354, 10.197, 15.339], [5.816, 10.239, 8.259], [1.142, 0.468, 6.071], [4.525, 8.543, 12.753], [9.658, 3.0, 8.511], [2.87, 0.077, 12.519], [2.437, 2.69, 6.077], [1.232, 4.545, 12.376], [10.167, 6.987, 8.257], [7.352, 5.979, 11.193], [3.075, 3.729, 10.544], [6.017, 9.704, 10.851], [7.506, 3.908, 5.163], [0.587, 10.324, 11.115], [5.816, 0.389, 9.757], [3.308, 9.922, 7.381], [9.821, 4.745, 13.781], [5.055, 7.336, 6.219], [10.438, 9.951, 9.673], [9.057, 7.333, 9.352], [6.466, 5.592, 9.88], [8.31, 2.704, 13.863], [9.647, 8.615, 10.056], [2.63, 4.886, 11.588], [1.452, 8.335, 6.477], [1.031, 9.946, 8.477], [3.072, 7.519, 10.037], [2.238, 1.324, 10.109], [5.306, 8.948, 5.995], [2.42, 6.351, 10.952], [6.707, 7.312, 11.879], [5.923, 6.235, 5.353], [10.247, 4.506, 8.663], [1.723, 9.815, 7.056], [6.281, 4.722, 5.924], [6.855, 5.044, 7.414], [4.933, 3.802, 5.996], [8.547, 2.899, 7.332], [9.44, 5.187, 6.259], [0.447, 2.175, 7.926], [0.943, 2.064, 6.356], [4.836, 10.209, 6.953], [2.194, 10.486, 11.043], [8.265, 4.299, 13.682], [6.014, 6.196, 18.8], [0.616, 10.283, 17.305], [0.658, 6.413, 23.773], [0.652, 8.854, 23.835], [9.407, 2.467, 23.412], [2.403, 6.462, 21.815], [4.153, 6.412, 23.772], [2.404, 1.214, 21.831], [2.403, 7.708, 23.404], [4.15, 1.926, 17.192], [6.333, 1.067, 13.728], [9.404, 9.187, 22.022], [7.879, 7.639, 20.194], [5.906, 2.466, 23.412], [4.599, 9.721, 20.206], [5.82, 0.521, 19.318], [9.283, 9.274, 17.502], [3.623, 9.233, 16.914], [5.901, 6.466, 21.814], [0.913, 2.866, 19.828], [0.656, 5.049, 22.297], [2.404, 3.932, 22.015], [7.655, 8.855, 23.837], [0.655, 3.611, 23.831], [7.806, 0.391, 20.127], [9.404, 7.71, 23.405], [10.393, 1.508, 17.776], [8.676, 3.081, 18.7], [8.654, 5.615, 17.865], [5.869, 4.785, 16.772], [3.934, 1.563, 19.368], [1.808, 7.153, 19.529], [4.154, 10.301, 22.313], [0.066, 10.402, 19.886], [9.407, 6.462, 21.818], [4.134, 5.746, 18.079], [7.656, 10.302, 22.315], [5.906, 3.937, 22.018], [7.656, 1.169, 23.79], [2.405, 2.464, 23.413], [0.654, 10.301, 22.313], [9.408, 3.932, 22.013], [7.658, 5.049, 22.294], [0.658, 1.167, 23.789], [4.153, 8.853, 23.833], [9.79, 1.8, 19.722], [4.156, 1.167, 23.788], [5.108, 3.022, 13.161], [3.84, 7.276, 19.532], [3.182, 3.629, 17.856], [6.008, 2.471, 18.308], [5.906, 9.191, 22.025], [7.658, 3.612, 23.827], [5.905, 1.218, 21.831], [5.904, 7.709, 23.404], [1.959, 8.803, 18.003], [9.244, 6.149, 19.733], [5.053, 0.055, 17.434], [4.154, 5.048, 22.296], [2.404, 9.187, 22.022], [7.694, 4.904, 20.287], [9.405, 1.213, 21.832], [4.469, 7.411, 16.881], [7.653, 6.414, 23.768], [2.544, 0.7, 16.964], [2.869, 3.078, 19.898], [0.63, 5.46, 20.161], [4.0, 4.711, 20.119], [4.154, 3.61, 23.829], [7.101, 4.229, 18.494], [8.866, 9.238, 19.403], [5.757, 7.842, 20.023], [0.259, 6.683, 12.89], [2.101, 6.031, 17.987], [0.339, 3.973, 17.233], [4.67, 4.288, 13.454], [5.091, 4.943, 14.577], [9.923, 9.876, 14.43], [6.123, 4.789, 15.446], [3.531, 9.484, 14.967], [0.594, 7.942, 13.294], [10.39, 7.82, 19.501], [1.911, 8.273, 13.315], [5.416, 2.044, 14.105], [10.046, 8.759, 13.633], [8.725, 0.087, 14.324], [4.863, 2.112, 15.33], [7.447, 4.868, 14.996], [7.216, 7.615, 16.637], [0.295, 5.342, 12.981], [6.672, 9.134, 18.721]]}, "structure_after_r2SCAN": {"cell_angstrom": [10.5, 10.5, 29.0], "elements": "O Si O Si O O Si Si O Si O Si O O O O Si O O O O Si Si O O O Si O O O O O Si O O O O Si O O O O Si O O Si Si Si O O O Si O O Si O O O O O O Si Si O O O O O Si Si Si Si O Hf O O Hf O O O Hf Hf O O O Hf O Hf O Hf O O Hf O O O O Hf O O O O O Hf Hf O O Hf Hf O O Hf Hf O Hf O O Hf O O O O O O O O Hf O Hf O Hf O O O O O O Hf O O O Hf Hf Hf O O Ba B O B B O B O O B O O O O Ba B O", "tags": "0011100001111100010101111001100101010111011010111111001101100000000000111122222221121211112122221211111121212222222221211112222111221212111121111111111111111111111", "positions_angstrom": [[10.264, 2.8, 5.441], [2.263, 7.018, 6.985], [3.761, 5.007, 12.713], [8.483, 1.404, 10.355], [4.694, 7.538, 10.326], [3.798, 2.827, 8.23], [10.419, 5.594, 7.481], [8.931, 3.667, 5.95], [3.517, 6.931, 5.982], [5.534, 8.334, 11.458], [4.638, 1.363, 10.211], [3.453, 2.365, 9.748], [7.607, 4.846, 12.285], [2.705, 9.056, 10.382], [2.628, 7.058, 8.566], [5.298, 7.05, 7.806], [6.586, 6.3, 8.398], [8.516, 0.912, 11.869], [7.691, 7.498, 8.463], [8.86, 6.312, 10.559], [1.378, 5.684, 6.802], [8.196, 1.281, 13.412], [3.435, 9.501, 13.451], [9.186, 2.818, 10.047], [9.263, 0.47, 9.291], [4.754, 1.205, 6.289], [3.985, 2.627, 6.626], [7.012, 1.497, 9.779], [0.724, 10.673, 15.155], [5.816, 10.239, 8.259], [1.142, 0.468, 6.071], [4.648, 8.653, 12.755], [9.658, 3.0, 8.511], [2.981, 0.19, 12.407], [2.437, 2.69, 6.077], [1.182, 4.613, 12.308], [10.167, 6.987, 8.257], [7.396, 5.998, 11.175], [3.086, 3.716, 10.561], [6.09, 9.716, 10.812], [7.506, 3.908, 5.163], [0.623, 10.329, 11.106], [5.846, 0.41, 9.748], [3.308, 9.922, 7.381], [9.851, 5.115, 13.748], [5.055, 7.336, 6.219], [10.447, 9.966, 9.674], [9.064, 7.357, 9.343], [6.49, 5.599, 9.88], [8.735, 2.794, 13.631], [9.634, 8.646, 10.044], [2.627, 4.892, 11.579], [1.452, 8.335, 6.477], [1.031, 9.946, 8.477], [3.106, 7.525, 10.028], [2.254, 1.315, 10.028], [5.306, 8.948, 5.995], [2.464, 6.349, 10.92], [6.76, 7.336, 11.861], [5.923, 6.235, 5.353], [10.247, 4.506, 8.663], [1.723, 9.815, 7.056], [6.281, 4.722, 5.924], [6.855, 5.044, 7.414], [4.933, 3.802, 5.996], [8.547, 2.899, 7.332], [9.44, 5.187, 6.259], [0.447, 2.175, 7.926], [0.943, 2.064, 6.356], [4.836, 10.209, 6.953], [2.228, 10.5, 10.994], [8.432, 4.365, 13.6], [6.478, 6.773, 18.543], [1.045, 10.866, 17.155], [1.145, 6.988, 23.526], [1.14, 9.43, 23.588], [9.894, 3.042, 23.165], [2.891, 7.037, 21.568], [4.64, 6.987, 23.525], [2.892, 1.79, 21.584], [2.891, 8.283, 23.157], [4.532, 2.467, 17.096], [6.606, 1.306, 13.716], [9.891, 9.762, 21.775], [8.337, 8.186, 19.973], [6.394, 3.042, 23.165], [5.06, 10.303, 19.989], [6.303, 1.115, 19.129], [9.698, 9.819, 17.236], [4.069, 9.766, 16.809], [6.388, 7.041, 21.567], [1.318, 3.388, 19.691], [1.144, 5.624, 22.05], [2.892, 4.508, 21.768], [8.142, 9.43, 23.59], [1.142, 4.186, 23.584], [8.299, 0.986, 19.876], [9.892, 8.286, 23.158], [10.838, 2.136, 17.487], [9.162, 3.724, 18.416], [9.06, 6.231, 17.6], [6.053, 5.232, 16.619], [4.396, 2.166, 19.218], [2.259, 7.737, 19.298], [4.642, 10.876, 22.066], [0.497, 10.971, 19.471], [9.894, 7.038, 21.571], [4.568, 6.295, 17.882], [8.143, 10.878, 22.068], [6.393, 4.512, 21.77], [8.143, 1.744, 23.543], [2.892, 3.04, 23.166], [1.142, 10.876, 22.066], [9.896, 4.508, 21.766], [8.145, 5.624, 22.047], [1.145, 1.743, 23.542], [4.64, 9.428, 23.586], [10.187, 2.369, 19.427], [4.643, 1.742, 23.541], [5.293, 3.199, 13.039], [4.3, 7.872, 19.302], [3.51, 4.156, 17.691], [6.492, 3.017, 18.157], [6.393, 9.766, 21.778], [8.146, 4.187, 23.58], [6.392, 1.794, 21.584], [6.391, 8.284, 23.157], [2.39, 9.368, 17.846], [9.7, 6.712, 19.48], [5.473, 0.616, 17.292], [4.642, 5.624, 22.049], [2.891, 9.763, 21.775], [8.152, 5.463, 20.036], [9.893, 1.789, 21.585], [4.919, 7.969, 16.667], [8.14, 6.99, 23.521], [2.963, 1.243, 16.802], [3.269, 3.652, 19.716], [1.091, 6.017, 19.902], [4.453, 5.286, 19.875], [4.641, 4.185, 23.582], [7.539, 4.814, 18.25], [9.289, 9.779, 19.131], [6.225, 8.408, 19.787], [0.725, 6.849, 13.02], [2.552, 6.625, 17.749], [0.821, 4.61, 17.014], [4.795, 4.44, 13.372], [5.297, 5.207, 14.386], [10.214, 10.096, 14.512], [6.281, 4.997, 15.308], [3.935, 10.016, 14.855], [0.877, 8.091, 13.567], [10.827, 8.378, 19.234], [2.149, 8.542, 13.622], [5.739, 2.339, 14.036], [10.276, 8.783, 14.009], [8.954, 0.194, 14.328], [5.353, 2.612, 15.286], [7.593, 4.762, 14.936], [7.638, 8.214, 16.338], [0.419, 5.537, 12.982], [7.15, 9.708, 18.502]]}, "run_times": ["melt and quench of 2 cells with the learned potential PET-MAD, 64 runs (163 atoms): 2,264 to 5,945 s each on 4 vCPUs (AMD EPYC, Intel Xeon).", "r²SCAN relaxation, 128 runs (163 atoms): 100 to 1,123 s each on 16 vCPUs (AMD EPYC, Intel Xeon).", "HSE06 single point, 4 runs (163 atoms): 363 to 443 s each on 16 vCPUs (AMD EPYC)."]}